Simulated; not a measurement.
{"formula": "LaTi(PO4)2", "space_group": "C2", "property": "band gap and magnetic moments under pressure", "method": {"name": "r²SCAN+U (U = 1.4 eV on Ti), from cells of slightly less and more volume with the shape and atoms relaxed, at 0 K", "program": "dft", "known_error": "In our tests of r²SCAN on nine mostly stiff crystals without moments, the gap's dE/d ln V was on average 1.0 eV from the measured one and its dE/dP 7 meV per GPa, though a soft crystal's error per GPa can be many times that, and those tests say nothing of a magnet's slopes."}, "notes": ["The remaining notes are on the crystal's structure and ground state.", "r²SCAN+U can choose the wrong magnetic order, or give one to a crystal that really has none.", "A U can give moments to a compound with one d electron that really has none, as it does the metal SrVO₃, and VO₂, whose ions really pair."], "caution": "Some of these results are doubtful; see the notes after them.", "values": {"gap_slope_with_pressure_meV_per_GPa": -9.0, "gap_slope_with_log_volume_eV": 0.72, "least_direct_gap_slope_with_log_volume_eV": 0.56, "log_moment_slope_with_log_volume": 0.09, "hydrostatic_bulk_modulus_GPa": 80.5}, "structure": {"cell": {"a": 8.006, "b": 5.265, "c": 7.361, "beta": 93.81}, "sites": [["La", "2a", 0, 0, 0], ["Ti", "2b", 0, 0.9575, 0.5], ["P", "4c", 0.1325, 0.4532, 0.2735], ["O", "4c", 0.0076, 0.2316, 0.2935], ["O", "4c", 0.0427, 0.7129, 0.2741], ["O", "4c", 0.2026, 0.4109, 0.0858], ["O", "4c", 0.2371, 0.9418, 0.5677]], "relaxed_in": "r²SCAN+U (U = 1.4 eV on Ti)", "starting_structure": "a calculated one from the Alexandria database"}, "ground_state": {"method": "r²SCAN+U", "program": "dft", "energy_above_hull_meV_per_atom": 25, "band_gap_eV": 2.26, "magnetic_order": "antiferromagnetic"}, "notes_on_the_results": {"notes": ["With 2% less and more volume (steps of 0.02 in ln V), and the shape and atoms relaxed, in the same magnetic order, the pressure changes by +1.65 and −1.57 GPa, which is a bulk modulus of 80.5 GPa. Each 1% of volume changes a by 0.62%, b by 0.15% and c by 0.22%, and the angles too.", "The r²SCAN+U gap changes by −15 meV when squeezed and by +14 meV when stretched, so dE/d ln V is 0.72 eV and dE/dP is −9.0 meV per GPa.", "The least direct gap changes by −12 meV when squeezed and by +11 meV when stretched, so its dE/d ln V is 0.56 eV and its dE/dP is −7.0 meV per GPa.", "The integral of the spin density's size, which is 0.09 μB per atom, changes by −0.17% when squeezed and by +0.18% when stretched, so d ln m/d ln V is 0.09.", "A slope of under 1 eV in the volume is within the method's error, so even its sign is unsure."]}, "run_times": {"this_property": ["r²SCAN+U relaxation in a fixed cell, 9 runs (24 atoms, 128 k-points, spin-polarised): from 57 s (2 steps) to 2.5 min (6 steps) on 16 vCPUs (AMD EPYC), summing to 17 min.", "r²SCAN+U single point with band energies, 3 runs (24 atoms, 128 k-points, spin-polarised): from 44 s (bands at 61 k-points) to 57 s (bands at 82 k-points) on 16 vCPUs (AMD EPYC), summing to 2.5 min.", "Together these used 5.2 vCPU-hours."]}}